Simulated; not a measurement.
{"step": "IrH(CO)* → IrH* + CO*", "face": "Ir(111)", "about": "Part of a network of reactions for the thermal atomic layer deposition of Ir on itself. The slab was cut from the crystal at rev-vdW-DF2's lattice (a = 3.859 Å), and is 11.1 Å thick, with its lowest 67% of atoms held. In rev-vdW-DF2's tests of this slab with Cl, CO and an adatom, a finer k-mesh than the energies' moved an energy of adsorption by up to 0.02 eV (1.0%), a wider cell (where the site was the same) by 0.05 eV (2.3%), and more held layers by 0.06 eV (2.9%), where the percentages are of those energies' mean size.", "method": "Plane-wave PAW DFT in our DFT code. rev-vdW-DF2 made the structures and vibrations, from starts that learned potentials proposed, and r²SCAN+rVV10, optB88-vdW and RPBE are single points on those structures. optB88-vdW is close kin to rev-vdW-DF2, so their agreement shows little, and RPBE has no dispersion, so it binds large fragments too weakly. A star marks what is adsorbed. Each fragment is alone in its cell on a clean face, where a film that grows is crowded and rough. Energies are electronic, with no zero-point energy unless they say so. The slab is Ir96, with its lowest 64 atoms held, in a cell of 1.03 nm² by 27.5 Å, with a dipole correction. Its k-mesh is 2×2 shifted for structures and 3×3 shifted for energies, which are extrapolated from a Gaussian smearing of 0.2 eV. Each energy had a search for lower electronic states. rev-vdW-DF2's also tested for a magnet, and the other methods have spin only where it found one. Wavenumbers are with the slab held still, so by the reduced mass the stretch of a bond to one of its atoms is too low, by up to about half where that atom is much the lighter. Reactants and products are each at their lowest found, and apart, from runs that aren't among those timed here. Atoms count as bonded within 1.22 times the sum of their covalent radii plus 0.1 Å, and hollows of different stacking aren't told apart.", "search": "The learned potential PET-MAD began 18 scans and 40 guesses with the bonds half made, and refined the lowest, which it also tried at 24 other places. Another learned potential climbed from 32 copies of the lowest tops. DFT tried 3 of the lowest paths, and a lower one may exist. Moves between sites and conformers are taken to be faster than the step. One calculator jumped between all these structures, which is the likely cause of any warning on its trajectory's energy.", "known_errors": ["Against 15 barriers of small molecules on Ru, Rh, Ir and NiAl, derived from measurements (three are those of functionals that match molecular beams, one of them RPBE), the mean absolute error was 0.41 eV (46% of the mean size) in rev-vdW-DF2, 0.50 (55%) in r²SCAN+rVV10, 0.35 (39%) in optB88-vdW and 0.16 (18%) in RPBE. On average rev-vdW-DF2 put the 7 from the gas 0.56 eV (77%) too low, the 5 splittings on the surface 0.29 eV (31%) too low and the 3 recombinations 0.28 eV (22%) too high. In rev-vdW-DF2, 29 differences between them of over 0.2 eV (0.87 on average) were 58% off, and 86% had the right sign. So rev-vdW-DF2 missed our pass mark (0.2 eV and 25%, with differences under 50% off and 85% right in sign). RPBE met it. Trends between faces are barely tested. No measured case had a halogen, a precursor or a large ligand, or was on Mo or a silicide.", "In all 26 whole reactions that were checked against tabulated enthalpies (of metal halides, carbonyls and RuO₄), all four methods put the way from the gaseous precursor to the film too far uphill, by a mean 1.6 to 1.9 eV a molecule (47% to 57% of the mean size). Their spread doesn't show this error, and how it's shared among the steps is unknown.", "A random 162 steps were searched again on PET-MAD alone, about three times as hard and from another seed. In rev-vdW-DF2 its top was over 0.1 eV lower (about 14% of a typical barrier) in 24, and that much higher in 11. Only 10 of the lower ones were converged saddles that lead to the products, and those were at most 0.5 eV lower.", "As a test of the program alone, VASP made r²SCAN+rVV10 single points on the same structures for 1099 steps of smaller fragments without spin. Its barriers differed from our DFT code's by a mean 0.004 eV (0.6% of their mean size), and by at most 0.03."], "outcome": "The top is a saddle that was converged on DFT's forces, with a negative curvature along its mode. DFT relaxations from its two sides gave the structures before and after it. Those could stop at 0.05 eV/Å, so either may be a shelf and no true minimum.", "top_above_the_reactants_eV": {"rev-vdW-DF2": 0.41, "r²SCAN+rVV10": 0.39, "optB88-vdW": 0.41, "RPBE": 0.51, "range": "0.12 eV, 28% of their mean size (0.02 eV without RPBE)"}, "reaction_energy_eV": {"rev-vdW-DF2": 0.19, "r²SCAN+rVV10": 0.18, "optB88-vdW": 0.19, "RPBE": 0.27, "range": "0.09 eV, 43% of their mean size (0.01 eV without RPBE)", "signs": "agree"}, "rates": {"about": "By transition-state theory, at kT/h over the highest in free energy of the top and the two sides, with no tunnelling, diffusion or count of equivalent paths. Where two fragments meet, a constant is per site, and is to be multiplied by both coverages. The adsorbate's atoms vibrate harmonically on a rigid slab, with imaginary modes and those under 50 cm⁻¹ raised to that, which understates the entropy of what is loosely bound.", "°C": [200, 300, 400], "forward": {"rev-vdW-DF2_zero_point_change_to_the_top_eV": -0.02, "rev-vdW-DF2_prefactor_over_the_top_at_300_°C_per_s": "2.5e+12", "log10_rate_constant_per_s": {"rev-vdW-DF2": [8.2, 9.0, 9.5], "r²SCAN+rVV10": [8.4, 9.1, 9.6], "optB88-vdW": [8.3, 9.0, 9.6], "RPBE": [7.1, 8.1, 8.7], "range": [1.3, 1.0, 0.9], "range_without_RPBE": [0.2, 0.1, 0.1]}}, "backward": {"rev-vdW-DF2_zero_point_change_to_the_top_eV": -0.01, "rev-vdW-DF2_prefactor_over_the_top_at_300_°C_per_s": "1.9e+12", "log10_rate_constant_per_s": {"rev-vdW-DF2": [10.0, 10.4, 10.7], "r²SCAN+rVV10": [10.0, 10.4, 10.7], "optB88-vdW": [10.1, 10.5, 10.7], "RPBE": [9.7, 10.2, 10.5], "range": [0.4, 0.3, 0.2], "range_without_RPBE": [0.1, 0.1, 0.0]}}}, "in_rev-vdW-DF2": {"apart": {"IrH(CO)*": "Ir to 3 Ir; H to 1 Ir", "IrH*": "Ir to 3 Ir", "CO*": "C to 1 Ir"}, "along_the_path": {"before": {"eV_against_the_top_on_the_structures_mesh": -0.16, "parting_Ir1–C2_Å": 2.03, "bonded": "Ir to 3 Ir; C to 1 Ir"}, "top": {"eV_against_the_top_on_the_structures_mesh": 0.0, "parting_Ir1–C2_Å": 2.51, "bonded": "Ir to 4 Ir; C to 1 Ir"}, "after": {"eV_against_the_top_on_the_structures_mesh": -0.03, "parting_Ir1–C2_Å": 2.95, "bonded": "Ir to 3 Ir; C to 1 Ir"}}, "at_the_top": {"bonds_to_the_slab_Å": {"Ir1–Ir(s)": [2.45, 2.45, 2.9, 3.02], "C2–Ir(s)": [1.86]}, "own_bonds_Å": {"C2–O3": 1.17, "Ir1–H4": 1.6}, "bader_charge_e": -0.21, "bader_charges_e": {"Ir1": 0.09, "C2": 0.87, "O3": -1.08, "H4": -0.09}, "work_function_eV": {"clean": 5.75, "with_it": 5.57}, "d_band_centre_of_the_bonded_atoms_when_clean_eV": -2.13, "largest_move_of_a_slab_atom_Å": 0.29, "wavenumbers_cm-1": "80i 54 73 98 155 267 419 436 465 481 1902 2117", "structure_Å": "Ir1 0.00 0.00 1.96; C2 -2.17 -1.26 2.16; O3 -2.39 -1.39 3.30; H4 1.25 0.73 2.62; Ir(s) 1.89 1.09 0.05; Ir(s) -2.18 -1.26 0.29; Ir(s) 0.64 -1.37 0.03; Ir(s) -0.88 1.23 0.03"}}, "run_times": ["a search for a fragment's poses with the learned potential PET-MAD (100 atoms): 844 s on 16 vCPUs (AMD EPYC).", "a search for a step's saddles with the learned potential PET-MAD (100 atoms): 2,046 s on 16 vCPUs (AMD EPYC).", "rev-vdW-DF2 search for a saddle and its ends in our DFT code, with the learned potential PET-MAD choosing the steps, 2 runs (100 atoms): 694 to 1,344 s each on 16 vCPUs (AMD EPYC).", "rev-vdW-DF2 relaxation of a slab in our DFT code (96 atoms): 58 s on 16 vCPUs (AMD EPYC).", "rev-vdW-DF2 single point on a slab in our DFT code, with a search for lower electronic states, 3 runs (96 to 100 atoms): 30 to 720 s each on 16 vCPUs (AMD EPYC).", "r²SCAN+rVV10 single point on a slab in our DFT code, with a search for lower electronic states, 2 runs (96 to 100 atoms): 206 to 297 s each on 16 vCPUs (AMD EPYC).", "optB88-vdW single point on a slab in our DFT code, with a search for lower electronic states, 2 runs (96 to 100 atoms): 52 to 106 s each on 16 vCPUs (AMD EPYC).", "RPBE single point on a slab in our DFT code, with a search for lower electronic states, 2 runs (96 to 100 atoms): 39 to 72 s each on 16 vCPUs (AMD EPYC).", "searches for saddles and their ends with a learned potential, and not DFT (100 atoms): 26 s on one shared H100.", "rev-vdW-DF2 force constants of an adsorbate by finite differences in our DFT code (100 atoms): 813 s on 16 vCPUs (AMD EPYC)."]}